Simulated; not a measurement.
{"formula": "C6H16I2N2Pt", "space_group": "C2/c", "property": "band gap", "method": {"name": "HSE06, without phonons or spin–orbit coupling, but for the values that name the coupling", "program": "dft", "known_error": ""}, "notes": ["HSE06's band edges were sought on its k-mesh, at points where the ground state's bands lie at or near their edges, and where its own levels pointed to a narrower gap. So a place that symmetry doesn't fix is usually taken from those bands, and is only rough.", "The change that spin–orbit coupling makes to the gap is from HSE06 made self-consistent with it.", "Coordinates of k are in the reciprocal axes of the conventional cell."], "values": {"band_gap_eV": 3.51, "gap_type": "indirect, but nearly direct", "valence_top_at": "near k = (0.34, 1, −0.31)", "conduction_bottom_at": "Γ", "least_direct_gap_eV": 3.52, "least_direct_gap_at": "Γ", "band_gap_with_spin_orbit_eV": 3.36, "gap_type_with_spin_orbit": "indirect", "least_direct_gap_with_spin_orbit_eV": 3.42}, "structure": {"cell": {"a": 7.873, "b": 14.742, "c": 10.361, "beta": 107.13}, "sites": [["N", "8f", 0.1692, 0.0877, 0.3488], ["H", "8f", 0.0197, 0.173, 0.1071], ["H", "8f", 0.1043, 0.467, 0.6876], ["H", "8f", 0.0948, 0.347, 0.6599], ["H", "8f", 0.1459, 0.2311, 0.34], ["H", "8f", 0.1325, 0.0675, 0.5412], ["H", "8f", 0.1696, 0.4802, 0.4798], ["H", "8f", 0.1851, 0.3609, 0.4608], ["H", "8f", 0.2273, 0.3927, 0.8167], ["Pt", "4e", 0, 0.9814, 0.25], ["C", "8f", 0.0586, 0.1716, 0.3216], ["C", "8f", 0.1794, 0.4039, 0.708], ["C", "8f", 0.241, 0.0777, 0.4972], ["I", "8f", 0.2188, 0.1456, 0.874]], "relaxed_in": "r²SCAN+rVV10", "starting_structure": "a measured one from the Crystallography Open Database"}, "ground_state": {"method": "r²SCAN+rVV10", "program": "dft", "energy_above_hull_meV_per_atom": 143, "band_gap_eV": 2.57, "band_gap_with_spin_orbit_eV": 2.41, "magnetic_order": "none"}, "run_times": {"this_property": ["HSE06 single point with band energies (54 atoms, 18 k-points, bands at 6 k-points): 57 s on 32 vCPUs (Intel Xeon).", "HSE06 single point with band energies (54 atoms, 12 k-points, bands at 2 k-points): 20 s on 16 vCPUs (AMD EPYC).", "HSE06+SOC single point with band energies (54 atoms, 12 k-points, bands at 2 k-points): 5.4 min on 32 vCPUs (Intel Xeon).", "Together these used 3.5 vCPU-hours."]}}